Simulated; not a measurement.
{"pair": "Sc–Sr", "atomic_numbers": [21, 38], "series": ["Short-range repulsion between Sc and another atom", "Short-range repulsion between Sr and another atom"], "about": "The energy of two neutral atoms as they're pushed together, over that of the separate atoms in the same method. It sets how an ion scatters and slows in plasma etching, sputtering and implantation. Each value is that of the lowest electronic state found with the nuclei at rest. A real collision can be too fast to stay in that state, and can eject electrons, and in a solid the neighbours change the last few eV.", "method": "All-electron calculations in PySCF, spin-unrestricted, with scalar relativity (spin-free X2C), Gaussian nuclei, density fitting and no spin–orbit coupling. The basis is Dyall's uncontracted all-electron triple-zeta one, to which we added even-tempered diffuse functions, and d and f functions in its gaps. It has no counterpoise correction. Of the functionals, r²SCAN is the main one, and only ωB97M-V has a term for dispersion.", "search": "At each distance r²SCAN searched the spins and the numbers of filled σ, π, δ and φ orbitals, in the like double-zeta basis, with real orbitals and the symmetry C2v. It moved one electron at a time, tried the neighbouring distances' configurations and orbitals, and tried opposite spins on the two atoms. The other methods ranked up to twelve of its configurations within 2 eV of its lowest, in that basis. Its own lowest few and each of theirs were then run in the triple-zeta basis, where each method gives its lowest. They all start from r²SCAN's orbitals, so they can miss a state that it puts higher or lacks, as where Hartree–Fock would part the two spins further, or slide into another of the same symmetry. No solution's stability was tested, so one may be a saddle point, and too high. For each free atom, up to eight within 2 eV were run in every method. A d-block atom was also run from every high-spin filling of its s and d orbitals, and of their hybrids. Under about 100 eV, Hartree–Fock then made a like search of its own for the pair, and gives the lower of its two results. MP2 and CCSD(T) weren't run on that search's states.", "correlated_methods": "CCSD(T) is unrestricted MP2 in the triple-zeta basis, plus the difference between CCSD(T) and MP2 in the double-zeta one, without its highest empty orbitals. For the pair it's the lowest over the configurations that are lowest in r²SCAN, ωB97M-V or MP2. A run with an amplitude over 0.6 has broken down, and isn't counted, for the pair or for an atom. CCSD(T) also needs the same Hartree–Fock determinant in both bases. So under 100 eV it isn't given where a jump in the difference between their MP2 correlation energies suggests otherwise, as at about 0.2% of points. MP2 and CCSD(T) correlate the outer 31 of the 59 electrons, and are given only at distances where a gap still lies between those and the rest. In MP2 tests of four heavy pairs that freeze shallow shells, that raised the repulsion by up to 4% at 20 to 110 eV, and by up to 16% at a few eV.", "formulas": "ZBL, Kr–C and Molière aren't calculations of this pair. They're the general screened Coulomb formulas that simulators of sputtering and implantation use, with the last two on Firsov's screening length, as in SDTrimSP's manual (Mutzke et al., report IPP 2019-02).", "numerical_checks": "A sample of 89 pairs was searched again, about twice as widely. Atoms with open d shells are the hardest to search, and there is one such atom in 39 of those pairs, and two in 14. Of the sample's 1845 distances, the second search was over 0.05 eV lower at 5 (at worst by 0.08 eV, for Mg–La at 2.2 Å, or 4% of its energy of 2.11 eV), and the first at 4 (at worst by 0.12 eV, for Br–Zr at 2 Å, or 7.1% of its energy of -1.67 eV). At 24 test geometries of 12 pairs, a much finer grid, exact integrals on the same density, and dropping fewer nearly dependent functions each moved r²SCAN's repulsion by at most 0.004 eV, and at most 0.7%.", "lab_check": "This sort of pair hasn't been checked against measurements, which we have only for pairs of noble gases. Pairs of noble gases missed our check against 26 curves of 14 pairs, which were fitted to the scattering of fast beams between 1954 and 1974, and mostly come from one review (Leonas, Sov. Phys. Usp. 15, 266 (1973)). At the middles of those curves, from 0.4 to 78 eV, r²SCAN's closest approach is off by a mean 5.4% (the mark was 5%, the signed mean is +3.7% and the worst 13%), CCSD(T)'s by 5.4% and the ZBL formula's by 9.7%. In its changes between pairs, of a mean 0.61 Å, r²SCAN is off by 21% (the mark was a third), with the right sign in 219 of the 222 over 0.1 Å.", "doubts": ["Some of these results are doubtful; see the notes after them."], "free_atoms_in_r²SCAN": {"Sc": {"spin": 1, "highest_filled_level_eV": -3.69}, "Sr": {"spin": 0, "highest_filled_level_eV": -3.58}}, "energies_eV": [{"distance_Å": 0.25, "r²SCAN": 8538.7, "LDA": 8519.4, "PBE0": 8535.2, "ωB97M-V": 8540.7, "Hartree–Fock": 8550.7, "ZBL": 8569.5, "Kr–C": 8529.8, "Molière": 8495.5}, {"distance_Å": 0.3, "r²SCAN": 5614.6, "LDA": 5597.9, "PBE0": 5611.8, "ωB97M-V": 5616.7, "Hartree–Fock": 5625.5, "ZBL": 5575.6, "Kr–C": 5597.4, "Molière": 5759.6}, {"distance_Å": 0.35, "r²SCAN": 3914.0, "LDA": 3898.6, "PBE0": 3912.3, "ωB97M-V": 3916.4, "Hartree–Fock": 3927.4, "ZBL": 3785.2, "Kr–C": 3824.1, "Molière": 4087.3}, {"distance_Å": 0.4, "r²SCAN": 2701.9, "LDA": 2690.5, "PBE0": 2700.4, "ωB97M-V": 2703.7, "Hartree–Fock": 2710.7, "MP2": 2706.2, "CCSD(T)": 2707.2, "ZBL": 2656.5, "Kr–C": 2693.9, "Molière": 2995.9}, {"distance_Å": 0.45, "r²SCAN": 1912.4, "LDA": 1903.2, "PBE0": 1911.6, "ωB97M-V": 1914.4, "Hartree–Fock": 1920.0, "MP2": 1915.4, "CCSD(T)": 1916.4, "ZBL": 1914.8, "Kr–C": 1944.8, "Molière": 2248.0}, {"distance_Å": 0.5, "r²SCAN": 1400.0, "LDA": 1392.2, "PBE0": 1399.6, "ωB97M-V": 1402.1, "Hartree–Fock": 1407.3, "MP2": 1402.3, "CCSD(T)": 1403.5, "ZBL": 1410.8, "Kr–C": 1432.8, "Molière": 1716.3}, {"distance_Å": 0.6, "r²SCAN": 815.4, "LDA": 809.7, "PBE0": 815.8, "ωB97M-V": 818.0, "Hartree–Fock": 823.0, "MP2": 817.4, "CCSD(T)": 819.2, "ZBL": 806.4, "Kr–C": 816.9, "Molière": 1037.9}, {"distance_Å": 0.7, "r²SCAN": 505.9, "LDA": 501.0, "PBE0": 506.5, "ωB97M-V": 508.4, "Hartree–Fock": 514.2, "MP2": 507.8, "CCSD(T)": 509.6, "ZBL": 485.7, "Kr–C": 490.3, "Molière": 649.1}, {"distance_Å": 0.8, "r²SCAN": 321.6, "LDA": 317.3, "PBE0": 322.1, "ωB97M-V": 323.8, "Hartree–Fock": 330.0, "MP2": 323.2, "CCSD(T)": 325.1, "ZBL": 304.0, "Kr–C": 305.9, "Molière": 415.2}, {"distance_Å": 0.9, "r²SCAN": 205.8, "LDA": 202.0, "PBE0": 206.3, "ωB97M-V": 207.9, "Hartree–Fock": 214.2, "MP2": 207.1, "CCSD(T)": 209.0, "ZBL": 196.1, "Kr–C": 196.6, "Molière": 270.1}, {"distance_Å": 1.0, "r²SCAN": 134.7, "LDA": 131.6, "PBE0": 135.4, "ωB97M-V": 136.9, "Hartree–Fock": 142.5, "MP2": 136.2, "CCSD(T)": 137.8, "ZBL": 129.6, "Kr–C": 129.3, "Molière": 177.9}, {"distance_Å": 1.1, "r²SCAN": 90.39, "LDA": 87.87, "PBE0": 90.9, "ωB97M-V": 92.32, "Hartree–Fock": 96.89, "MP2": 91.88, "CCSD(T)": 93.17, "ZBL": 87.43, "Kr–C": 86.48, "Molière": 118.4}, {"distance_Å": 1.2, "r²SCAN": 61.56, "LDA": 59.12, "PBE0": 62.01, "ωB97M-V": 63.17, "Hartree–Fock": 68.14, "MP2": 62.79, "CCSD(T)": 64.07, "ZBL": 60.07, "Kr–C": 58.65, "Molière": 79.45}, {"distance_Å": 1.3, "r²SCAN": 41.92, "LDA": 39.91, "PBE0": 42.42, "ωB97M-V": 43.59, "Hartree–Fock": 48.13, "MP2": 43.14, "CCSD(T)": 44.4, "ZBL": 41.96, "Kr–C": 40.21, "Molière": 53.69}, {"distance_Å": 1.4, "r²SCAN": 28.7, "LDA": 26.95, "PBE0": 29.23, "ωB97M-V": 30.36, "Hartree–Fock": 34.58, "MP2": 29.89, "CCSD(T)": 31.09, "ZBL": 29.75, "Kr–C": 27.8, "Molière": 36.5}, {"distance_Å": 1.5, "r²SCAN": 19.66, "LDA": 18.14, "PBE0": 20.21, "ωB97M-V": 21.3, "Hartree–Fock": 25.12, "MP2": 20.93, "CCSD(T)": 21.92, "ZBL": 21.38, "Kr–C": 19.35, "Molière": 24.94}, {"distance_Å": 1.6, "r²SCAN": 13.43, "LDA": 12.13, "PBE0": 14.0, "ωB97M-V": 15.04, "Hartree–Fock": 18.34, "MP2": 14.83, "CCSD(T)": 15.6, "ZBL": 15.57, "Kr–C": 13.55, "Molière": 17.12}, {"distance_Å": 1.8, "r²SCAN": 6.248, "LDA": 5.32, "PBE0": 6.861, "ωB97M-V": 7.765, "Hartree–Fock": 10.11, "MP2": 7.792, "CCSD(T)": 8.2, "ZBL": 8.539, "Kr–C": 6.736, "Molière": 8.154}, {"distance_Å": 2.0, "r²SCAN": 2.989, "LDA": 2.295, "PBE0": 3.583, "ωB97M-V": 4.298, "Hartree–Fock": 5.939, "MP2": 4.634, "CCSD(T)": 4.72, "ZBL": 4.87, "Kr–C": 3.396, "Molière": 3.933}, {"distance_Å": 2.2, "r²SCAN": 1.426, "LDA": 0.822, "PBE0": 1.97, "ωB97M-V": 2.701, "Hartree–Fock": 3.729, "MP2": 3.211, "CCSD(T)": 2.968, "ZBL": 2.867, "Kr–C": 1.731, "Molière": 1.917}, {"distance_Å": 2.4, "r²SCAN": 0.63, "LDA": 0.141, "PBE0": 1.172, "ωB97M-V": 1.71, "Hartree–Fock": 2.436, "MP2": 2.554, "CCSD(T)": 2.1, "ZBL": 1.731, "Kr–C": 0.89, "Molière": 0.942}, {"distance_Å": 2.6, "r²SCAN": 0.102, "LDA": -0.159, "PBE0": 0.538, "ωB97M-V": 1.093, "Hartree–Fock": 1.594, "MP2": 1.415, "CCSD(T)": 1.25, "ZBL": 1.066, "Kr–C": 0.461, "Molière": 0.466}, {"distance_Å": 2.8, "r²SCAN": -0.31, "LDA": -0.497, "PBE0": 0.127, "ωB97M-V": 0.724, "Hartree–Fock": 1.014, "MP2": 0.898, "CCSD(T)": 0.714, "ZBL": 0.667, "Kr–C": 0.24, "Molière": 0.232}, {"distance_Å": 3.0, "r²SCAN": -0.508, "LDA": -0.635, "PBE0": -0.071, "ωB97M-V": 0.546, "Hartree–Fock": 0.64, "MP2": 0.871, "CCSD(T)": 0.634, "ZBL": 0.422, "Kr–C": 0.126, "Molière": 0.116}], "closest_approach": {"about": "The turning point of a head-on collision with that energy in the centre-of-mass frame, by interpolating each method's energies.", "values": [{"energy_eV": 1, "distance_Å": {"r²SCAN": 2.294, "LDA": 2.166, "PBE0": 2.449, "ωB97M-V": 2.641, "Hartree–Fock": 2.806, "MP2": 2.724, "CCSD(T)": 2.67, "ZBL": 2.627, "Kr–C": 2.365, "Molière": 2.383}, "formulas'_errors_in_%_of_r²SCAN's_distance": {"ZBL": 14.5, "Kr–C": 3.1, "Molière": 3.9}, "of_the_methods_but_Hartree–Fock": {"spread_in_%_of_r²SCAN's_distance": 24.3, "against_ZBL": "they disagree on the sign"}}, {"energy_eV": 3, "distance_Å": {"r²SCAN": 1.999, "LDA": 1.938, "PBE0": 2.057, "ωB97M-V": 2.154, "Hartree–Fock": 2.301, "MP2": 2.258, "CCSD(T)": 2.195, "ZBL": 2.182, "Kr–C": 2.037, "Molière": 2.075}, "formulas'_errors_in_%_of_r²SCAN's_distance": {"ZBL": 9.2, "Kr–C": 1.9, "Molière": 3.8}, "of_the_methods_but_Hartree–Fock": {"spread_in_%_of_r²SCAN's_distance": 16.0, "against_ZBL": "they disagree on the sign"}}, {"energy_eV": 10, "distance_Å": {"r²SCAN": 1.677, "LDA": 1.647, "PBE0": 1.693, "ωB97M-V": 1.721, "Hartree–Fock": 1.804, "MP2": 1.718, "CCSD(T)": 1.735, "ZBL": 1.746, "Kr–C": 1.686, "Molière": 1.745}, "formulas'_errors_in_%_of_r²SCAN's_distance": {"ZBL": 4.1, "Kr–C": 0.6, "Molière": 4.1}, "of_the_methods_but_Hartree–Fock": {"spread_in_%_of_r²SCAN's_distance": 5.3, "against_ZBL": "all stop the atoms closer together"}}, {"energy_eV": 30, "distance_Å": {"r²SCAN": 1.388, "LDA": 1.373, "PBE0": 1.393, "ωB97M-V": 1.403, "Hartree–Fock": 1.444, "MP2": 1.399, "CCSD(T)": 1.41, "ZBL": 1.398, "Kr–C": 1.379, "Molière": 1.451}, "formulas'_errors_in_%_of_r²SCAN's_distance": {"ZBL": 0.7, "Kr–C": -0.7, "Molière": 4.5}, "of_the_methods_but_Hartree–Fock": {"spread_in_%_of_r²SCAN's_distance": 2.7, "against_ZBL": "they disagree on the sign"}}, {"energy_eV": 100, "distance_Å": {"r²SCAN": 1.074, "LDA": 1.068, "PBE0": 1.076, "ωB97M-V": 1.079, "Hartree–Fock": 1.091, "MP2": 1.078, "CCSD(T)": 1.082, "ZBL": 1.065, "Kr–C": 1.063, "Molière": 1.142}, "formulas'_errors_in_%_of_r²SCAN's_distance": {"ZBL": -0.8, "Kr–C": -1.0, "Molière": 6.3}, "of_the_methods_but_Hartree–Fock": {"spread_in_%_of_r²SCAN's_distance": 1.3, "against_ZBL": "all stop the atoms farther apart"}}, {"energy_eV": 300, "distance_Å": {"r²SCAN": 0.815, "LDA": 0.812, "PBE0": 0.816, "ωB97M-V": 0.817, "Hartree–Fock": 0.822, "MP2": 0.817, "CCSD(T)": 0.818, "ZBL": 0.803, "Kr–C": 0.804, "Molière": 0.875}, "formulas'_errors_in_%_of_r²SCAN's_distance": {"ZBL": -1.5, "Kr–C": -1.4, "Molière": 7.3}, "of_the_methods_but_Hartree–Fock": {"spread_in_%_of_r²SCAN's_distance": 0.7, "against_ZBL": "all stop the atoms farther apart"}}, {"energy_eV": 1000, "distance_Å": {"r²SCAN": 0.56, "LDA": 0.559, "PBE0": 0.56, "ωB97M-V": 0.561, "Hartree–Fock": 0.562, "MP2": 0.561, "CCSD(T)": 0.561, "ZBL": 0.56, "Kr–C": 0.563, "Molière": 0.608}, "formulas'_errors_in_%_of_r²SCAN's_distance": {"ZBL": 0.0, "Kr–C": 0.4, "Molière": 8.4}, "of_the_methods_but_Hartree–Fock": {"spread_in_%_of_r²SCAN's_distance": 0.3, "against_ZBL": "they disagree on the sign"}}, {"energy_eV": 3000, "distance_Å": {"r²SCAN": 0.3856, "LDA": 0.3851, "PBE0": 0.3856, "ωB97M-V": 0.3857, "Hartree–Fock": 0.3861, "ZBL": 0.3824, "Kr–C": 0.3842, "Molière": 0.3998}, "formulas'_errors_in_%_of_r²SCAN's_distance": {"ZBL": -0.9, "Kr–C": -0.4, "Molière": 3.7}, "of_the_methods_but_Hartree–Fock": {"spread_in_%_of_r²SCAN's_distance": 0.2, "against_ZBL": "all stop the atoms farther apart"}}]}, "momentum_transfer_cross_section": {"about": "The classical scattering integral of 1 − cos θ over the impact area, at that energy in the centre-of-mass frame, by our own quadrature. A calculated curve counts only where it's positive, so the pair's attraction is left out. The nuclear stopping is the energy that the moving atom loses to one at rest, integrated over the impact area, and so is that area times half its loss in a head-on collision. It's for the elements' mean masses, and leaves out electronic stopping.", "values": [{"energy_eV": 100, "area_Å²": {"r²SCAN": 4.28, "LDA": 4.22, "PBE0": 4.28, "ZBL": 4.21, "Kr–C": 4.18, "Molière": 4.76}, "formulas'_errors_in_%_of_r²SCAN's_area": {"ZBL": -1.6, "Kr–C": -2.2, "Molière": 11.2}, "nuclear_stopping": {"Sc on Sr": {"energy_in_the_laboratory_eV": 151, "eV_Å²": {"r²SCAN": 290.0, "ZBL": 286.0}}, "Sr on Sc": {"energy_in_the_laboratory_eV": 295, "eV_Å²": {"r²SCAN": 566.0, "ZBL": 557.0}}}}, {"energy_eV": 300, "area_Å²": {"r²SCAN": 2.54, "LDA": 2.51, "PBE0": 2.54, "ZBL": 2.47, "Kr–C": 2.47, "Molière": 2.91}, "formulas'_errors_in_%_of_r²SCAN's_area": {"ZBL": -2.8, "Kr–C": -2.5, "Molière": 14.6}, "nuclear_stopping": {"Sc on Sr": {"energy_in_the_laboratory_eV": 454, "eV_Å²": {"r²SCAN": 516.0, "ZBL": 502.0}}, "Sr on Sc": {"energy_in_the_laboratory_eV": 885, "eV_Å²": {"r²SCAN": 1010.0, "ZBL": 978.0}}}}, {"energy_eV": 1000, "area_Å²": {"r²SCAN": 1.28, "LDA": 1.27, "PBE0": 1.28, "ZBL": 1.25, "Kr–C": 1.26, "Molière": 1.49}, "formulas'_errors_in_%_of_r²SCAN's_area": {"ZBL": -1.9, "Kr–C": -1.1, "Molière": 17.0}, "nuclear_stopping": {"Sc on Sr": {"energy_in_the_laboratory_eV": 1513, "eV_Å²": {"r²SCAN": 866.0, "ZBL": 850.0}}, "Sr on Sc": {"energy_in_the_laboratory_eV": 2949, "eV_Å²": {"r²SCAN": 1690.0, "ZBL": 1660.0}}}}, {"energy_eV": 3000, "area_Å²": {"r²SCAN": 0.615, "LDA": 0.613, "PBE0": 0.615, "ZBL": 0.613, "Kr–C": 0.619, "Molière": 0.7}, "formulas'_errors_in_%_of_r²SCAN's_area": {"ZBL": -0.4, "Kr–C": 0.7, "Molière": 13.7}, "nuclear_stopping": {"Sc on Sr": {"energy_in_the_laboratory_eV": 4539, "eV_Å²": {"r²SCAN": 1250.0, "ZBL": 1250.0}}, "Sr on Sc": {"energy_in_the_laboratory_eV": 8847, "eV_Å²": {"r²SCAN": 2440.0, "ZBL": 2430.0}}}}]}, "electronic_states": {"about": "In r²SCAN. The screening is the energy as a share of the bare nuclei's repulsion. The spin is the excess of electrons with one spin over those with the other, or 2S. Where S² is well over S(S + 1), the determinant mixes several spin states, and its spin needn't be the true ground state's. Other methods' spins are given where their lowest configuration's differs. A dipole is positive if the second atom's end is. The next configuration's energy is over the lowest's, and is given only where one that was run lies within 1 eV. It has to differ in its numbers of σ, π, δ or φ electrons, or of doubly filled orbitals.", "values": [{"distance_Å": 0.25, "screening": 0.186, "electrons": "24 σ, 25 π, 10 δ", "spin": 3, "S²": 3.77, "highest_filled_level_eV": -3.06, "dipole_D": 3.07, "starts_tried": 21}, {"distance_Å": 0.3, "screening": 0.147, "electrons": "25 σ, 25 π, 9 δ", "spin": 3, "S²": 3.77, "highest_filled_level_eV": -3.8, "dipole_D": 1.71, "next_configuration_eV": 0.44, "starts_tried": 28}, {"distance_Å": 0.35, "screening": 0.119, "electrons": "26 σ, 25 π, 8 δ", "spin": 1, "S²": 1.08, "highest_filled_level_eV": -3.92, "dipole_D": 2.55, "spin_in_other_methods": {"Hartree–Fock": 3}, "next_configuration_eV": 0.03, "starts_tried": 19}, {"distance_Å": 0.4, "screening": 0.0941, "electrons": "26 σ, 25 π, 8 δ", "spin": 1, "S²": 0.78, "highest_filled_level_eV": -2.49, "dipole_D": 2.0, "next_configuration_eV": 0.48, "starts_tried": 14}, {"distance_Å": 0.45, "screening": 0.0749, "electrons": "26 σ, 25 π, 8 δ", "spin": 1, "S²": 0.78, "highest_filled_level_eV": -2.5, "dipole_D": 1.96, "next_configuration_eV": 0.48, "starts_tried": 12}, {"distance_Å": 0.5, "screening": 0.0609, "electrons": "26 σ, 25 π, 8 δ", "spin": 1, "S²": 0.77, "highest_filled_level_eV": -2.62, "dipole_D": 2.01, "next_configuration_eV": 0.55, "starts_tried": 14}, {"distance_Å": 0.6, "screening": 0.0426, "electrons": "25 σ, 26 π, 8 δ", "spin": 3, "S²": 3.75, "highest_filled_level_eV": -3.9, "dipole_D": 2.01, "next_configuration_eV": 0.43, "starts_tried": 13}, {"distance_Å": 0.7, "screening": 0.0308, "electrons": "25 σ, 26 π, 8 δ", "spin": 3, "S²": 3.76, "highest_filled_level_eV": -3.88, "dipole_D": 1.91, "spin_in_other_methods": {"LDA": 1, "MP2": 1}, "next_configuration_eV": 0.46, "starts_tried": 13}, {"distance_Å": 0.8, "screening": 0.0224, "electrons": "25 σ, 26 π, 8 δ", "spin": 3, "S²": 3.76, "highest_filled_level_eV": -3.98, "dipole_D": 1.55, "spin_in_other_methods": {"LDA": 1, "ωB97M-V": 1, "MP2": 1}, "next_configuration_eV": 0.31, "starts_tried": 18}, {"distance_Å": 0.9, "screening": 0.0161, "electrons": "25 σ, 26 π, 8 δ", "spin": 3, "S²": 3.76, "highest_filled_level_eV": -4.42, "dipole_D": 1.06, "next_configuration_eV": 0.73, "starts_tried": 20}, {"distance_Å": 1.0, "screening": 0.0117, "electrons": "26 σ, 26 π, 7 δ", "spin": 3, "S²": 3.77, "highest_filled_level_eV": -4.04, "dipole_D": 0.56, "spin_in_other_methods": {"Hartree–Fock": 5}, "next_configuration_eV": 0.59, "starts_tried": 20}, {"distance_Å": 1.1, "screening": 0.00865, "electrons": "27 σ, 26 π, 6 δ", "spin": 5, "S²": 8.76, "highest_filled_level_eV": -4.21, "dipole_D": -0.03, "next_configuration_eV": 0.69, "starts_tried": 19}, {"distance_Å": 1.2, "screening": 0.00643, "electrons": "28 σ, 25 π, 6 δ", "spin": 3, "S²": 3.76, "highest_filled_level_eV": -3.39, "dipole_D": 0.11, "next_configuration_eV": 0.03, "starts_tried": 23}, {"distance_Å": 1.3, "screening": 0.00474, "electrons": "28 σ, 26 π, 5 δ", "spin": 3, "S²": 3.76, "highest_filled_level_eV": -3.32, "dipole_D": 0.13, "next_configuration_eV": 0.38, "starts_tried": 23}, {"distance_Å": 1.4, "screening": 0.0035, "electrons": "28 σ, 26 π, 5 δ", "spin": 3, "S²": 3.76, "highest_filled_level_eV": -3.01, "dipole_D": 0.21, "next_configuration_eV": 0.65, "starts_tried": 19}, {"distance_Å": 1.5, "screening": 0.00257, "electrons": "28 σ, 26 π, 5 δ", "spin": 3, "S²": 3.76, "highest_filled_level_eV": -2.64, "dipole_D": 0.34, "next_configuration_eV": 0.83, "starts_tried": 20}, {"distance_Å": 1.6, "screening": 0.00187, "electrons": "28 σ, 26 π, 5 δ", "spin": 3, "S²": 3.76, "highest_filled_level_eV": -2.38, "dipole_D": 0.56, "next_configuration_eV": 0.81, "starts_tried": 19}, {"distance_Å": 1.8, "screening": 0.000979, "electrons": "28 σ, 26 π, 5 δ", "spin": 3, "S²": 3.77, "highest_filled_level_eV": -2.16, "dipole_D": 1.26, "spin_in_other_methods": {"MP2": 1}, "next_configuration_eV": 0.4, "starts_tried": 18}, {"distance_Å": 2.0, "screening": 0.00052, "electrons": "28 σ, 26 π, 5 δ", "spin": 3, "S²": 3.79, "highest_filled_level_eV": -2.21, "dipole_D": 1.72, "spin_in_other_methods": {"ωB97M-V": 1, "Hartree–Fock": 1}, "next_configuration_eV": 0.09, "starts_tried": 18}, {"distance_Å": 2.2, "screening": 0.000273, "electrons": "29 σ, 26 π, 4 δ", "spin": 3, "S²": 3.78, "highest_filled_level_eV": -2.62, "dipole_D": 2.6, "spin_in_other_methods": {"Hartree–Fock": 1}, "next_configuration_eV": 0.09, "starts_tried": 18}, {"distance_Å": 2.4, "screening": 0.000132, "electrons": "29 σ, 26 π, 4 δ", "spin": 3, "S²": 3.84, "highest_filled_level_eV": -2.6, "dipole_D": 2.8, "spin_in_other_methods": {"Hartree–Fock": 1}, "next_configuration_eV": 0.15, "starts_tried": 21}, {"distance_Å": 2.6, "screening": 2.3e-05, "electrons": "29 σ, 26 π, 4 δ", "spin": 1, "S²": 1.89, "highest_filled_level_eV": -3.02, "dipole_D": 0.3, "spin_in_other_methods": {"LDA": 3, "ωB97M-V": 3}, "next_configuration_eV": 0.28, "starts_tried": 17}, {"distance_Å": 2.8, "screening": -7.56e-05, "electrons": "29 σ, 26 π, 4 δ", "spin": 1, "S²": 1.92, "highest_filled_level_eV": -3.08, "dipole_D": 0.7, "spin_in_other_methods": {"LDA": 3, "ωB97M-V": 3, "MP2": 3, "CCSD(T)": 3}, "next_configuration_eV": 0.47, "starts_tried": 18}, {"distance_Å": 3.0, "screening": -0.000133, "electrons": "29 σ, 26 π, 4 δ", "spin": 1, "S²": 1.94, "highest_filled_level_eV": -3.14, "dipole_D": 1.0, "spin_in_other_methods": {"LDA": 3, "ωB97M-V": 3}, "next_configuration_eV": 0.36, "starts_tried": 19}]}, "convergence_with_the_basis": [{"distance_Å": 0.4, "r²SCAN_eV": {"double_zeta": 2723.4, "triple_zeta": 2701.9, "quadruple_zeta": 2700.6}, "triple_over_quadruple_in_%": 0.0}, {"distance_Å": 0.8, "r²SCAN_eV": {"double_zeta": 326.1, "triple_zeta": 321.6, "quadruple_zeta": 320.7}, "triple_over_quadruple_in_%": 0.3}, {"distance_Å": 1.4, "r²SCAN_eV": {"double_zeta": 29.45, "triple_zeta": 28.7, "quadruple_zeta": 28.56}, "triple_over_quadruple_in_%": 0.5}, {"distance_Å": 2.0, "r²SCAN_eV": {"double_zeta": 3.112, "triple_zeta": 2.989, "quadruple_zeta": 2.96}, "triple_over_quadruple_in_%": 1.0}], "against_VASP": {"about": "How close VASP's PAW files can come. These are other runs than those above: r²SCAN without spin and with Fermi smearing of 0.3 eV, for the pair and its atoms, so that both codes treat spin and occupations alike. The values are free energies. VASP had its PBE-made files, a cubic box of 11 Å and the stated cutoff. Its error is against PySCF with all electrons, and includes those of its frozen cores, its overlapping spheres, its cutoff and its box, and that of PySCF's basis. The box's reached 3.5% in tests with Cs, at 3 eV. VASP's error is given as a percentage only where the all-electron repulsion is over 3 eV. A null is a run that didn't converge or finish, as VASP's may not where its spheres overlap far.", "values": [{"distance_Å": 0.9, "all_electrons_eV": 206.1, "VASP_eV": {"Sc and Sr_sv at 400 eV": 112.2, "Sc_sv and Sr_sv at 400 eV": 223.0, "Sc_sv_GW and Sr_sv_GW at 900 eV": 213.4}, "error_in_%": {"Sc and Sr_sv at 400 eV": -45.6, "Sc_sv and Sr_sv at 400 eV": 8.2, "Sc_sv_GW and Sr_sv_GW at 900 eV": 3.5}}, {"distance_Å": 1.0, "all_electrons_eV": 135.1, "VASP_eV": {"Sc and Sr_sv at 400 eV": 84.01, "Sc_sv and Sr_sv at 400 eV": 155.9, "Sc_sv_GW and Sr_sv_GW at 900 eV": 145.4}, "error_in_%": {"Sc and Sr_sv at 400 eV": -37.8, "Sc_sv and Sr_sv at 400 eV": 15.4, "Sc_sv_GW and Sr_sv_GW at 900 eV": 7.6}}, {"distance_Å": 1.1, "all_electrons_eV": 91.15, "VASP_eV": {"Sc and Sr_sv at 400 eV": 65.66, "Sc_sv and Sr_sv at 400 eV": 109.9, "Sc_sv_GW and Sr_sv_GW at 900 eV": 98.88}, "error_in_%": {"Sc and Sr_sv at 400 eV": -28.0, "Sc_sv and Sr_sv at 400 eV": 20.6, "Sc_sv_GW and Sr_sv_GW at 900 eV": 8.5}}, {"distance_Å": 1.2, "all_electrons_eV": 61.6, "VASP_eV": {"Sc and Sr_sv at 400 eV": 52.22, "Sc_sv and Sr_sv at 400 eV": 76.67, "Sc_sv_GW and Sr_sv_GW at 900 eV": 66.97}, "error_in_%": {"Sc and Sr_sv at 400 eV": -15.2, "Sc_sv and Sr_sv at 400 eV": 24.5, "Sc_sv_GW and Sr_sv_GW at 900 eV": 8.7}}, {"distance_Å": 1.3, "all_electrons_eV": 42.14, "VASP_eV": {"Sc and Sr_sv at 400 eV": 40.6, "Sc_sv and Sr_sv at 400 eV": 52.56, "Sc_sv_GW and Sr_sv_GW at 900 eV": 45.08}, "error_in_%": {"Sc and Sr_sv at 400 eV": -3.6, "Sc_sv and Sr_sv at 400 eV": 24.7, "Sc_sv_GW and Sr_sv_GW at 900 eV": 7.0}}, {"distance_Å": 1.4, "all_electrons_eV": 28.99, "VASP_eV": {"Sc and Sr_sv at 400 eV": 30.23, "Sc_sv and Sr_sv at 400 eV": 35.27, "Sc_sv_GW and Sr_sv_GW at 900 eV": 30.17}, "error_in_%": {"Sc and Sr_sv at 400 eV": 4.2, "Sc_sv and Sr_sv at 400 eV": 21.6, "Sc_sv_GW and Sr_sv_GW at 900 eV": 4.1}}, {"distance_Å": 1.5, "all_electrons_eV": 19.98, "VASP_eV": {"Sc and Sr_sv at 400 eV": 21.69, "Sc_sv and Sr_sv at 400 eV": 23.35, "Sc_sv_GW and Sr_sv_GW at 900 eV": 20.26}, "error_in_%": {"Sc and Sr_sv at 400 eV": 8.6, "Sc_sv and Sr_sv at 400 eV": 16.9, "Sc_sv_GW and Sr_sv_GW at 900 eV": 1.4}}, {"distance_Å": 1.6, "all_electrons_eV": 13.74, "VASP_eV": {"Sc and Sr_sv at 400 eV": 15.17, "Sc_sv and Sr_sv at 400 eV": 15.46, "Sc_sv_GW and Sr_sv_GW at 900 eV": 13.74}, "error_in_%": {"Sc and Sr_sv at 400 eV": 10.4, "Sc_sv and Sr_sv at 400 eV": 12.5, "Sc_sv_GW and Sr_sv_GW at 900 eV": 0.0}}, {"distance_Å": 1.8, "all_electrons_eV": 6.431, "VASP_eV": {"Sc and Sr_sv at 400 eV": 7.034, "Sc_sv and Sr_sv at 400 eV": 6.943, "Sc_sv_GW and Sr_sv_GW at 900 eV": 6.429}, "error_in_%": {"Sc and Sr_sv at 400 eV": 9.4, "Sc_sv and Sr_sv at 400 eV": 8.0, "Sc_sv_GW and Sr_sv_GW at 900 eV": 0.0}}, {"distance_Å": 2.0, "all_electrons_eV": 2.992, "VASP_eV": {"Sc and Sr_sv at 400 eV": 3.13, "Sc_sv and Sr_sv at 400 eV": 3.215, "Sc_sv_GW and Sr_sv_GW at 900 eV": 3.013}}, {"distance_Å": 2.2, "all_electrons_eV": 1.406, "VASP_eV": {"Sc and Sr_sv at 400 eV": 1.369, "Sc_sv and Sr_sv at 400 eV": 1.51, "Sc_sv_GW and Sr_sv_GW at 900 eV": 1.422}}]}, "notes_on_the_results": {"doubts": ["At 2, 2.2, 2.4, 2.8 Å a coupled-cluster amplitude is over 0.25, so one determinant describes the pair poorly, and MP2 and CCSD(T) are less sure there."]}, "run_times": ["a free atom's levels in PySCF, in r²SCAN and then Hartree–Fock, to choose its frozen core, 2 runs (1 atoms): 3 to 15 s each on 16 vCPUs (AMD EPYC).", "all-electron runs of a free atom in PySCF: a search of its configurations in r²SCAN, and then LDA, PBE0, ωB97M-V, Hartree–Fock, MP2 and CCSD(T), 2 runs (1 atoms): 42 to 43 s each on 16 vCPUs (AMD EPYC).", "all-electron runs of the pair at each distance in PySCF: a search of its configurations in r²SCAN, and then LDA, PBE0, ωB97M-V, Hartree–Fock, MP2 and CCSD(T) (2 atoms): 7,436 s on 32 vCPUs (Intel Xeon).", "a search of the pair's configurations, in all-electron Hartree–Fock in PySCF (2 atoms): 4,704 s on 16 vCPUs (Intel Xeon).", "all-electron runs of a free atom in PySCF, from each high-spin filling of its s and d orbitals: r²SCAN, LDA, PBE0, ωB97M-V, Hartree–Fock, MP2 and CCSD(T) (1 atoms): 57 s on 16 vCPUs (AMD EPYC).", "all-electron r²SCAN single points without spin in PySCF, of the pair and its atoms (2 atoms): 165 s on 16 vCPUs (AMD EPYC)."]}